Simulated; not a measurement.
{"fragment": "NH2NH", "formula": "H3N2", "covered_by": "(Cp)*, 3 in the cell, or 1.6 a nm²", "abbreviations": {"Cp": "cyclopentadienyl, C5H5"}, "face": "Ir(211)", "about": "Part of a network of reactions for the thermal atomic layer deposition of Ir on itself. The slab was cut from the crystal at rev-vdW-DF2's lattice (a = 3.859 Å), and is 8.5 Å thick, with its lowest 50% of atoms held. It has (111) terraces three atoms wide, between (100) steps. In rev-vdW-DF2's tests of this slab with Cl, CO and an adatom, a finer k-mesh than the energies' moved an energy of adsorption by up to 0.008 eV (0.4%), a wider cell (where the site was the same) by 0.009 eV (0.5%), and more held layers by 0.02 eV (1.2%), where the percentages are of those energies' mean size.", "method": "Plane-wave PAW DFT in our DFT code. rev-vdW-DF2 made the structures and vibrations, from starts that learned potentials proposed, and r²SCAN+rVV10, optB88-vdW and RPBE are single points on those structures. optB88-vdW is close kin to rev-vdW-DF2, so their agreement shows little. RPBE has no dispersion, so it binds large fragments too weakly, to the slab and to each other. A star marks what is adsorbed. Energies are electronic, with no zero-point energy unless they say so. PET-MAD ran with D3 dispersion. The slab is Ir120, with its lowest 60 atoms held, in a cell of 1.82 nm² by 25 Å, with a dipole correction. Its k-mesh is 2×2 shifted for structures and 2×2 shifted for energies, which are extrapolated from a Gaussian smearing of 0.2 eV. Each energy had a search for lower electronic states. rev-vdW-DF2's also tested for a magnet, and the other methods have spin only where it found one. In a bond or a structure the slab's atoms are marked (s) and the layer's (l), and z is from the slab's highest atom under the layer alone. Atoms count as bonded within 1.22 times the sum of their covalent radii plus 0.1 Å, and hollows of different stacking aren't told apart. Wavenumbers are with the slab held still, so by the reduced mass the stretch of a bond to one of its atoms is too low, by up to about half where that atom is much the lighter. The layer is held still too, so the stretch of a heavy atom's bond to one of its light atoms can be several times too low. The layer's copies are spectators, and whatever the equation names is added to them. Every structure has that same count, which stay whole on the slab but are arranged anew, and its energy is taken against the layer alone, as its own search arranged it, which needn't be the lowest way. What is added can squeeze the spectators into the rest of a small cell, which can cost more than on a wide face at this coverage. Only a metal atom that is added, bare or in a complex, may bond to spectators, and not if one of its ligands is their like. Any other bond to one counts as another species, and so as another step. Whether such a layer would form, or last at a process's temperature, isn't tested here.", "the_layer_alone_in_rev-vdW-DF2": {"copies_by_their_bonds": {"C to 1 Ir (×5)": 3}}, "known_errors": ["Against 9 binding energies of H, O and small molecules on Ru, Rh and Ir, derived from measurements, the mean absolute error was 0.33 eV (29% of the mean size) in rev-vdW-DF2, 0.49 (43%) in r²SCAN+rVV10, 0.33 (29%) in optB88-vdW and 0.29 (25%) in RPBE. In rev-vdW-DF2, all of them were too strong. RPBE's error is mostly that of NH₃ and two alkanes, which it binds too weakly or not at all. In rev-vdW-DF2, 7 differences between them of over 0.2 eV (0.61 on average) were 25% off, and 100% had the right sign. So rev-vdW-DF2 missed our pass mark (0.2 eV and 25%, with differences under 50% off and 85% right in sign). Trends between faces are barely tested. No measured case had a halogen, a precursor or a large ligand, or was on Mo or a compound.", "That check is of clean faces. Among spectators only two values were checked, water's binding among O on Ru and CO's barrier to burning among O on Rh (with 0.44 of a layer, against the measured 0.5), and the mean absolute error was 0.18 eV (20% of the mean size) in rev-vdW-DF2, 0.33 (37%) in r²SCAN+rVV10, 0.18 (21%) in optB88-vdW and 0.27 (30%) in RPBE. These are too few for a pass.", "A lower arrangement may exist. A fragment that is no step's reactant has seldom had such a start.", "Of 161 random states and tops on covered faces, a search twice as long from another seed found one lower by over 0.1 eV for 29 (18%), by 1.12 eV at most, and only a higher one for 25. It found one for 1 of the 2 that had none.", "In 14 random cases with no spin in the narrower cells, VASP's r²SCAN+rVV10 gave the saddles' heights over their two ends within 0.008 eV of this program's on average (1.0% of their mean size), and 0.04 eV at worst."], "search": "The learned potential PET-MAD relaxed 66 starts, and then 32 changes to the lowest. Some were set aside, as it bonded to a spectator (2 starts). Another learned potential relaxed the lowest again. DFT relaxed 4 of the proposed structures.", "reaction": "2 NH3(g) → NH2NH* + 1.5 H2(g)", "its_energy_eV": {"covered": {"rev-vdW-DF2": 0.32, "r²SCAN+rVV10": 0.28, "optB88-vdW": 0.33, "RPBE": 1.19, "range": "0.91 eV, 172% of their mean size (0.05 eV without RPBE)", "signs": "agree"}, "clean": {"rev-vdW-DF2": 0.06, "r²SCAN+rVV10": -0.01, "optB88-vdW": 0.1, "RPBE": 1.05}}, "rise_from_the_clean_face_eV": {"rev-vdW-DF2": 0.26, "r²SCAN+rVV10": 0.29, "optB88-vdW": 0.23, "RPBE": 0.15, "range": "0.14 eV, 60% of their mean size (0.06 eV without RPBE)", "signs": "agree"}, "in_rev-vdW-DF2": {"bonded": "N to 1 Ir (×2)", "bonded_on_the_clean_face": "N to 2 Ir; N to 1 Ir", "bonds_to_the_slab_Å": {"N1–Ir(s)": [2.0], "N3–Ir(s)": [2.13]}, "own_bonds_Å": {"N1–H2": 1.03, "N1–N3": 1.45, "N3–H4": 1.03, "N3–H5": 1.03}, "bader_charge_e": -0.16, "bader_charges_e": {"N1": -0.62, "H2": 0.35, "N3": -0.67, "H4": 0.39, "H5": 0.39}, "work_function_eV": {"the_layer_alone": 4.24, "with_it": 3.95}, "wavenumbers_cm-1": "81 158 217 426 464 597 644 861 1076 1151 1347 1529 3238 3305 3368", "to_the_nearest_spectators_Å": ["H2–H(l) 3.26", "N1–H(l) 3.47", "H4–H(l) 3.98"], "structure_Å": "N1 0.00 0.00 1.63; H2 1.00 -0.22 1.73; N3 -0.14 1.45 1.64; H4 0.77 1.92 1.54; H5 -0.60 1.74 2.51; Ir(s) -0.75 -0.69 -0.09; Ir(s) -1.28 1.97 -0.09; H(l) 4.20 -0.04 2.32; H(l) 0.79 -3.26 2.53; H(l) 3.38 4.87 2.10"}, "notes": ["Some of the clean face's values are from a cell of another width."], "run_times": ["a search for a fragment's layers with the learned potential PET-MAD (220 atoms): 7,544 s on 16 vCPUs (AMD EPYC).", "anneals by molecular dynamics, and relaxations with a learned potential, and not DFT (150 atoms): 92 s on one shared H100.", "relaxations with a learned potential, and not DFT, 2 runs (150 to 155 atoms): 2 s each on one shared H100.", "rev-vdW-DF2 relaxation of a slab in our DFT code, 8 runs (150 to 155 atoms): 461 to 1,380 s each on 16 vCPUs (AMD EPYC, Intel Xeon).", "rev-vdW-DF2 single point on a slab in our DFT code, with a search for lower electronic states, 5 runs (150 to 155 atoms): 77 to 819 s each on 16 vCPUs (AMD EPYC, Intel Xeon).", "a search for a fragment's poses with the learned potential PET-MAD (125 atoms): 336 s on 16 vCPUs (Intel Xeon).", "a search for a fragment's poses among spectators with the learned potential PET-MAD (155 atoms): 539 s on 16 vCPUs (Intel Xeon).", "r²SCAN+rVV10 single point on a slab in our DFT code, with a search for lower electronic states, 2 runs (150 to 155 atoms): 275 to 305 s each on 16 vCPUs (AMD EPYC).", "optB88-vdW single point on a slab in our DFT code, with a search for lower electronic states, 2 runs (150 to 155 atoms): 111 to 316 s each on 16 vCPUs (Intel Xeon).", "RPBE single point on a slab in our DFT code, with a search for lower electronic states, 2 runs (150 to 155 atoms): 76 to 85 s each on 16 vCPUs (AMD EPYC).", "rev-vdW-DF2 force constants of an adsorbate by finite differences in our DFT code (155 atoms): 1,686 s on 16 vCPUs (Intel Xeon)."]}